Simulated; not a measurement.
{"formula": "Cd", "space_group": "P6_3/mmc", "property": "sound speeds, the Debye temperature, and rough estimates of the thermal conductivity", "method": {"name": "Christoffel's equation for sound, starting from the crystal as relaxed in r²SCAN+D4", "program": "dft", "run_in": "r²SCAN+D4", "by_quantity": ["Debye temperature, longitudinal speed of sound, transverse speed of sound: r²SCAN+D4, from the elastic constants"], "in_general": "The elastic constants, from strained cells in the ground state's own method, give the speeds and the Debye temperature. Cahill's model gives the conductivity of a glass, and Slack's formula a rough one for the crystal, with no scattering calculated and the anharmonicity guessed from Poisson's ratio. In our test on 51 measured crystals, with r²SCAN's elastic constants, Slack's was typically off by a factor of 2.6, either way. The ground state's own program gives the stresses. Our own scripts fit the elastic constants to them, and apply the published formulas."}, "values": {"longitudinal_sound_speed_of_a_polycrystal_in_km/s": 3.14, "shear_sound_speed_of_a_polycrystal_in_km/s": 1.71, "Debye_mean_of_the_sound_speeds_in_km/s": 1.81, "highest_sound_speed_in_any_direction_in_km/s": 3.94, "lowest_sound_speed_in_any_direction_in_km/s": 1.44, "acoustic_impedance_of_a_polycrystal_in_MRayl": 27.1, "Debye_temperature_from_the_elastic_constants_in_K": 194, "least_lattice_thermal_conductivity_at_300_K_by_Cahill's_model_in_W/(m_K)": 0.45, "lattice_thermal_conductivity_at_300_K_by_Slack's_formula_in_W/(m_K)": null}, "structure": {"cell": {"a": 2.949, "c": 5.753}, "sites": [["Cd", "2c", "1/3", "2/3", 0.25]], "relaxed_in": "r²SCAN+D4", "starting_structure": "a measured one from the Crystallography Open Database"}, "notes_on_the_results": {"notes": ["Sound, from the elastic constants by the DFT code's r²SCAN+D4: in a polycrystal 3.14 km/s lengthwise and 1.71 in shear, from a bulk modulus of 51.7 GPa, a shear modulus of 25.1 GPa and a density of 8.62 g/cm³. Its acoustic impedance is 27.1 MRayl.", "The three waves' speeds in km/s are 3.94, 2.21 and 1.44 along a; 2.24, 1.44 and 1.44 along c. Over all directions they range from 1.44 to 3.94.", "Debye temperature: 194 K, from a mean speed of 1.81 km/s, which is over the single crystal's directions and weights the slowest waves most.", "Cahill's model gives 0.45 W/(m K) at 300 K for the conductivity that its lattice would have as a glass, which is roughly the least that it could have.", "In r²SCAN+D4 it is a metal, whose electrons carry and scatter heat, so Slack's estimate is left out.", "A scan of these strained cells with the program dftd4 found no sharp step in D4."]}, "run_times": {"this_calculation": ["r²SCAN+D4 relaxation in a fixed cell for the elastic constants, 5 runs (2 atoms, 10,976 k-points): from 5 s (1 step) to 51 s (2 steps) on 16 vCPUs, summing to 1.8 min.", "dftd4, D4 dispersion coefficients under strain (2 atoms): 1 s on 4 vCPUs (Intel Xeon).", "Together these used 29 vCPU-minutes."]}}